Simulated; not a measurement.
{"formula": "Cu2ZnSiSe4", "space_group": "Pmn2_1", "property": "Seebeck coefficient against doping and temperature", "of": {"carriers": "electrons"}, "method": {"name": "Boltzmann equation at a constant relaxation time, on r²SCAN's bands with spin–orbit coupling", "program": "The DFT code and BoltzTraP2 26.3.1", "known_error": "In our tests on 18 doped crystals with gaps under 1 eV in r²SCAN, it missed 76 measured coefficients by 24 μV/K in the median, and nine in ten by under 100."}, "notes": ["BoltzTraP2 interpolated the bands from 129 k-points that symmetry leaves distinct, and misses further points near the edges by about 1 meV.", "Each mass is that of one parabolic band with as many electrons and the same conductivity or Seebeck coefficient. Those are of the electrons alone, and count the undoped crystal's own among them.", "The values without an axis are for grains of all orientations side by side.", "While one sign of carrier conducts, the coefficient depends on how the relaxation time changes with energy, and not on its length. The second set of values has scattering in proportion to the density of states, which in doped crystals missed measurements by more, nearly always falling short, and sometimes had the wrong sign.", "Doping only moves the Fermi level in the static crystal's bands, which is crude at 10²¹ per cm³. Phonon drag and polarons are left out, and whether the crystal can be so doped or so heated isn't calculated.", "The remaining notes are on the crystal's structure and ground state.", "r²SCAN puts Cu's and Ag's filled d levels too high, so such a compound's gap is typically 0.6 to 1.1 eV too narrow, and can close."], "caution": "Some of these results are doubtful; see the notes after them.", "structure": {"cell": {"a": 7.738, "b": 6.772, "c": 6.452}, "sites": [["Cu", "4b", 0.2478, 0.1732, 0], ["Zn", "2a", 0, 0.3484, 0.4898], ["Si", "2a", 0, 0.6687, 0.9899], ["Se", "2a", 0, 0.3493, 0.8726], ["Se", "2a", 0, 0.6813, 0.3471], ["Se", "4b", 0.2399, 0.8369, 0.8703]], "relaxed_in": "r²SCAN", "starting_structure": "a calculated one from the Materials Project"}, "values": {"net_doping_per_cm3": [1e+18, 1e+19, 1e+20, 1e+21], "seebeck_coefficient_microvolt_per_K": {"300 K": [-247, -91, -34, null], "600 K": [-341, -162, -77, null], "900 K": [-408, -228, -125, null]}, "seebeck_coefficient_with_scattering_by_density_of_states_microvolt_per_K": {"300 K": [-194, -52, 18, null], "600 K": [-279, -104, 14, null], "900 K": [-332, -147, -4, null]}, "seebeck_coefficient_by_axis_microvolt_per_K": {"a": {"300 K": [-249, -94, -40, null], "600 K": [-346, -169, -95, null], "900 K": [-420, -245, -154, null]}, "b": {"300 K": [-246, -91, -32, null], "600 K": [-340, -161, -71, null], "900 K": [-404, -222, -110, null]}, "c": {"300 K": [-246, -89, -26, null], "600 K": [-336, -156, -54, null], "900 K": [-395, -212, -89, null]}}, "conductivity_over_relaxation_time_1e18_per_ohm_m_s": {"300 K": [0.18, 1.6, 11, null], "600 K": [0.16, 1.5, 10, null], "900 K": [0.14, 1.3, 9.2, null]}, "conductivity_over_relaxation_time_by_axis_1e18_per_ohm_m_s": {"a": {"300 K": [0.21, 1.9, 14, null], "600 K": [0.19, 1.8, 14, null], "900 K": [0.17, 1.6, 13, null]}, "b": {"300 K": [0.16, 1.4, 8.9, null], "600 K": [0.14, 1.3, 8.4, null], "900 K": [0.12, 1.1, 7.5, null]}, "c": {"300 K": [0.18, 1.6, 9.0, null], "600 K": [0.16, 1.5, 8.3, null], "900 K": [0.13, 1.2, 7.2, null]}}, "undoped_seebeck_coefficient_microvolt_per_K": {"600 K": -543, "900 K": -384}, "undoped_seebeck_coefficient_with_scattering_by_density_of_states_microvolt_per_K": {"600 K": -759, "900 K": -503}, "undoped_seebeck_coefficient_by_axis_microvolt_per_K": {"a": {"600 K": -374, "900 K": -297}, "b": {"600 K": -691, "900 K": -476}, "c": {"600 K": -651, "900 K": -428}}, "undoped_conductivity_over_relaxation_time_1e18_per_ohm_m_s": {"600 K": 0.00057, "900 K": 0.02}, "undoped_conductivity_over_relaxation_time_by_axis_1e18_per_ohm_m_s": {"a": {"600 K": 0.00074, "900 K": 0.026}, "b": {"600 K": 0.00046, "900 K": 0.016}, "c": {"600 K": 0.00053, "900 K": 0.018}}, "undoped_carriers_of_each_sign_per_cm3": {"600 K": 3000000000000000.0, "900 K": 1.2e+17}, "fermi_level_above_the_conduction_band_bottom_eV": {"300 K": [0.0, 0.1, 0.39, null], "600 K": [-0.07, 0.08, 0.36, null], "900 K": [-0.17, 0.03, 0.31, null]}, "conductivity_mass_in_electron_masses": {"300 K": [0.15, 0.17, 0.27, null], "600 K": [0.17, 0.19, 0.28, null], "900 K": [0.2, 0.21, 0.31, null]}, "seebeck_mass_in_electron_masses": {"300 K": [0.14, 0.15, 0.24, null], "600 K": [0.15, 0.16, 0.29, null], "900 K": [0.18, 0.19, 0.34, null]}, "highest_power_factor_over_relaxation_time_1e10_W_per_m_K2_s": {"300 K": 3.3, "600 K": 13, "900 K": 29}, "doping_at_that_power_factor_per_cm3": {"300 K": 2e+20, "600 K": 3e+20, "900 K": 4e+20}, "seebeck_coefficient_at_that_power_factor_microvolt_per_K": {"300 K": -42, "600 K": -81, "900 K": -111}, "with_a_coefficient_of_at_least_100_microvolt_per_K": {"highest_power_factor_over_relaxation_time_1e10_W_per_m_K2_s": {"300 K": 1.5, "600 K": 4.1}, "doping_at_that_power_factor_per_cm3": {"300 K": 5e+18, "600 K": 2e+19}, "seebeck_coefficient_at_that_power_factor_microvolt_per_K": {"300 K": -132, "600 K": -121}}, "gap_of_these_bands_eV": 0.9}, "ground_state": {"method": "r²SCAN", "program": "dft", "energy_above_hull_meV_per_atom": 4, "magnetic_order": "none"}, "notes_on_the_results": {"notes": ["The bands have a gap of 0.90 eV, against a gap of 0.92 eV without spin–orbit coupling.", "Within 0.3 eV of their bottom, the conduction bands have minima at Γ (one valley).", "The undoped values hang on the gap, and the coefficient above all on the assumption that electrons and holes have the same relaxation time. At 600 K they hold only for a perfect crystal, since a real one's defects can outnumber so few carriers. At 300 K the gap is too wide for the sums to give them.", "A null Seebeck coefficient at one doping is where the Fermi level would lie over 0.5 eV beyond the gap, which wasn't calculated.", "The highest power factor is sought among the dopings of 10¹⁷ to 10²¹ per cm³ that give the coefficient the carriers' own sign, and leave the Fermi level within 0.5 eV of the gap. At 300, 600 and 900 K it is still rising at one of those limits. At 300 and 600 K its coefficient is under 100 μV/K in size, so the carriers' own conduction of heat would leave a poor thermoelectric."]}, "run_times": {"this_property": ["r²SCAN+SOC single point with band energies, 4 runs (16 atoms, 54 k-points): from 36 s (bands at 9 k-points) to 1.7 min (bands at 76 k-points) on 16 vCPUs (AMD EPYC), summing to 4.2 min.", "BoltzTraP2, band interpolation and Boltzmann transport (16 atoms, 22 bands, 129 irreducible k-points): 10 s on 4 vCPUs (AMD EPYC).", "BoltzTraP2, band interpolation and search for valleys (16 atoms, 22 bands, 129 irreducible k-points): 6 s on 4 vCPUs (AMD EPYC).", "Together these used 68 vCPU-minutes."]}}